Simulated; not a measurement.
{"formula": "Ba3Zn3Ga2", "space_group": "Cmcm", "property": "electric field gradients and quadrupole couplings", "method": {"name": "r²SCAN", "program": "dft", "known_error": "In our tests on 74 crystals, 83 quadrupole couplings of various elements lay typically 10% from the measured ones, and within 25% four times in five, though small ones can be far off."}, "notes": ["The gradients are for atoms at rest. Vzz is the tensor's principal value of largest size. A coupling is the size of eQVzz/h, for the isotope's tabulated quadrupole moment Q (Stone, IAEA, INDC(NDS)-0833, 2021). A site's number counts its element's sites in the structure's order."], "caution": "Some of these results are doubtful; see the notes after them.", "structure": {"cell": {"a": 4.455, "b": 12.671, "c": 16.476}, "sites": [["Ba", "4c", 0, 0.1347, 0.25], ["Ba", "8f", 0, 0.4352, 0.1023], ["Zn", "4c", 0, 0.8337, 0.25], ["Zn", "8f", 0, 0.1783, 0.0326], ["Ga", "8f", 0, 0.2783, 0.6051]], "relaxed_in": "r²SCAN", "starting_structure": "a calculated one from the Alexandria database"}, "values": {"sites": {"Ba1": {"Vzz_1e21_V_per_m2": 8.48, "asymmetry": 0.52, "isotope": "137Ba", "quadrupole_coupling_size_MHz": 48.4, "highest_NQR_line_MHz": 25.2}, "Ba2": {"Vzz_1e21_V_per_m2": 7.09, "asymmetry": 0.75, "isotope": "137Ba", "quadrupole_coupling_size_MHz": 40.5, "highest_NQR_line_MHz": 22.0}, "Zn1": {"Vzz_1e21_V_per_m2": 5.72, "asymmetry": 0.04, "isotope": "67Zn", "quadrupole_coupling_size_MHz": 16.9, "highest_NQR_line_MHz": 5.06}, "Zn2": {"Vzz_1e21_V_per_m2": 5.08, "asymmetry": 0.3, "isotope": "67Zn", "quadrupole_coupling_size_MHz": 15.0, "highest_NQR_line_MHz": 4.42}, "Ga": {"Vzz_1e21_V_per_m2": -2.23, "asymmetry": 0.48, "Vzz_axis": "at 79° to its shortest bond (to Zn)", "isotope": "69Ga", "quadrupole_coupling_size_MHz": 9.23, "highest_NQR_line_MHz": 4.79}}}, "ground_state": {"method": "r²SCAN", "program": "dft", "energy_above_hull_meV_per_atom": 41, "magnetic_order": "none"}, "notes_on_the_results": {"notes": ["At Ga, a coarser mesh of k-points changes the gradient by 6%.", "By Löwdin's projections, Ga's p orbital along the axis of Vzz holds 0.99 electrons, and the two across it 0.96 each on average. These counts move charge from anions to cations, so they compare only between sites with like neighbours, and to about 0.03 electron. In our tests an imbalance of under 0.2 electron followed the gradient poorly.", "At Ba1, Ba2, Zn1 and Zn2, a coarser mesh of k-points may change the gradient by up to a quarter, or by 0.04 × 10²¹ V/m² where it is small."]}, "run_times": {"this_property": ["r²SCAN single point with electric field gradients, 2 runs (16 atoms): 20 s (192 k-points) and 28 s (450 k-points) on 16 vCPUs (AMD EPYC).", "r²SCAN single point (16 atoms, 192 k-points, spin-polarised): 1.8 min on 16 vCPUs (AMD EPYC).", "Together these used 41 vCPU-minutes."]}}